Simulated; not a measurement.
{"formula": "BaRhZnGa", "space_group": "R3m", "property": "orbital make-up of the electronic states", "method": {"name": "r²SCAN, with Löwdin's projections of the states", "program": "our DFT code", "known_error": "In our tests on 61 crystals, our DFT code and VASP agreed within 0.05 eV on a centre and 1 point on a share nine times in ten, but another choice of orbitals often changes a share by 10 to 60% of itself, and typically moves a centre by 0.1 eV, or by 0.3 for an early metal's d and 0.7 for a metal's p."}, "notes": ["Our DFT code projects the states on free atoms' orbitals, made orthogonal by Löwdin's method, and our own script averages over energy, so counts and shares are approximate.", "A shell's centre is the mean energy of the middle 80% of its filled states, over all its element's atoms, and its marks are the means around their 10% and 90% points. Its count includes its share of the bonds, so a formally empty shell has one too.", "In our tests against measurement (in arXiv:1505.05245 and arXiv:2007.11150), r²SCAN put the d states of Zn and Cd 1.6 to 3.2 eV too high.", "Energies are from the Fermi level, and states are counted down to −12 eV, or −17 for Ba 5p, Zn 3d, Ga 4s and Ga 4p. A shell may have gaps between its marks, so its centre is a mean and needn't be a level. Weight in a distant band can pull a mark far out, and the centre too.", "Densities of states are of both spins, and are converged to about 5%, except beside narrow peaks and in dips. Those at the Fermi level are averaged over about 0.1 eV, so beside a steep edge they take in its tail.", "The rest of the states lies in shells that aren't named, such as most elements' outer s, or in no orbital, as between the atoms. Most metals' empty p shells aren't projected on, so their neighbours' counts and shares take in part of that weight.", "The empty d shell of Ba is projected on for the shares, and not for the counts.", "The d shell of Ba is wide enough to take in part of the neighbours' states, so its weight at the Fermi level can be too high.", "These states are calculated without spin–orbit coupling, which would split Ba 5p."], "structure": {"cell": {"a": 4.384, "c": 17.238}, "sites": [["Ba", "3a", 0, 0, 0], ["Rh", "3a", 0, 0, 0.1867], ["Zn", "3a", 0, 0, 0.8138], ["Ga", "3a", 0, 0, 0.5207]], "relaxed_in": "r²SCAN", "starting_structure": "a calculated one from the Alexandria database"}, "values": {"filled_shells": {"Ba 5p": {"electrons_per_atom": 6.0, "centre_eV": -14.09, "lower_mark_eV": -14.3, "upper_mark_eV": -13.9}, "Rh 4d": {"electrons_per_atom": 8.7, "centre_eV": -2.21, "lower_mark_eV": -3.9, "upper_mark_eV": -1.1}, "Zn 3d": {"electrons_per_atom": 10.0, "centre_eV": -7.51, "lower_mark_eV": -7.8, "upper_mark_eV": -7.2}, "Ga 4s": {"electrons_per_atom": 1.4, "centre_eV": -6.81, "lower_mark_eV": -8.5, "upper_mark_eV": -2.7}, "Ga 4p": {"electrons_per_atom": 2.8, "centre_eV": -2.77, "lower_mark_eV": -6.2, "upper_mark_eV": -0.5}}, "states_at_the_fermi_level_per_eV_per_atom": 0.58, "mean_states_per_eV_per_atom_in_ranges_from_the_fermi_level": {"−1.5 to 0 eV": 0.48, "−0.3 to 0 eV": 0.48, "0 to 0.3 eV": 0.65, "0 to 1.5 eV": 0.61}, "shares_at_the_fermi_level_percent": {"Ba 5d": 30, "Ga 4p": 26, "Rh 4d": 22, "Ga 4s": 2, "Zn 3d": 1, "the rest": 20}, "states_at_the_fermi_level_per_eV_per_atom_of_its_element": {"Ba 5d": 0.7, "Rh 4d": 0.5, "Zn 3d": 0.012, "Ga 4s": 0.036, "Ga 4p": 0.59}}, "ground_state": {"method": "r²SCAN", "program": "our DFT code", "energy_above_hull_meV_per_atom": 61, "magnetic_order": "none"}, "notes_on_the_results": {"notes": ["Within 1.5 eV of the Fermi level the density of states, per eV and atom and averaged over about 0.1 eV, is highest (0.81) at +0.95 eV. It stays above half of that from −0.28 to +1.28 eV. Within 1.5 eV of the Fermi level it is lowest (0.33) at −1.45 eV."]}, "run_times": {"this_property": ["Our DFT code, r²SCAN single point with density of states, 2 runs (4 atoms, 10×10×10 k-mesh, 18×18×18 k-mesh for the density of states): 21 to 26 s each on 16 vCPUs (AMD EPYC).", "Of these, the runs added for the analysis of the shells (methods run: r²SCAN) used 5.6 vCPU-minutes.", "Of these, the runs added for the analysis of the Fermi level (methods run: r²SCAN) used 6.9 vCPU-minutes.", "A calculation may also rest on runs that weren't added for it."]}}